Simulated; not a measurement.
{"formula": "Ti2MnCu", "space_group": "P4/mmm", "property": "optical response and colour of a metal", "method": {"name": "r²SCAN", "program": "dft", "known_error": "In our tests on 21 metals, its reflectance near 633 nm missed the measured one by 4 percentage points in the median, but by 19 to 28 in copper, TiN and AuAl₂, and in an earlier test by 38 in VN."}, "notes": ["The spectrum is that of independent particles, without local fields or spin–orbit coupling. The free electrons' damping isn't calculated, but taken as 0.1 eV. The transitions between bands are smeared by 0.1 eV, and their lifetimes, which would smooth peaks and dips, are left out.", "A reflectance is a flat surface's at normal incidence, and the colour is that of its mirror reflection in daylight. They and ε are means over polarisations. The film is free-standing and has that mean ε, and the sunlight is AM1.5G. The sphere is far smaller than the wavelength, and a value for a range is a mean over photon energy. The dip is the lowest clear local minimum from 390 to 750 nm, and its place is only rough.", "r²SCAN puts the filled d bands of Cu too high, so any transitions from them begin too low, in a true metal by some tenths of an eV. These are the figures of the magnetic order that is given, and can change much with that order. The plasma energy and colour can be far off if the moments are false.", "The lowest plasmon is taken as the first energy at which ε₁ rises through zero with an ε₂ under 2, or under 5 if that zero is sharp. The strongest peak of energy loss can lie far higher. Over 8 eV ε₁ often grazes zero, so the plasmon can be many eV wide, and another zero could have counted. Its energy hasn't been tested against measurement.", "The remaining notes are on the crystal's structure and ground state.", "r²SCAN can give a metal moments that are too large, or that the real one lacks, and can choose the wrong order."], "caution": "The crystal's structure or ground state is in some doubt; see the notes after the results.", "values": {"unscreened_plasma_energy_of_free_electrons_eV": 5.27, "least_unscreened_plasma_energy_over_polarisations_eV": 5.07, "polarisation_of_plasmon_and_onset": "none, as they are those of the mean ε", "lowest_plasmon_eV": 14.93, "interband_onset_eV": null, "reflectance_percent": {"450 nm": 46, "550 nm": 47, "633 nm": 53, "650 nm": 55}, "permittivity_at_633_nm": {"ε1": -3.5, "ε2": 14}, "dip_in_reflectance": {"wavelength_nm": 490, "reflectance_percent": 45}, "interband_ε2": {"0.5 eV": 44, "0.75 eV": 24, "1 eV": 30, "1.25 eV": 25, "1.5 eV": 23, "2 eV": 13, "3 eV": 14, "5 eV": 9.0}, "plasmonic_quality_−ε1/ε2_at_633_nm": 0.25, "colour_CIELAB": {"L*": 75, "a*": 4, "b*": 2, "C*": 4}, "sunlight_absorbed_by_an_opaque_piece_percent": 41, "daylight_through_a_10_nm_film_percent": 32, "width_of_hyperbolic_range_eV": 0.0, "absorption_of_a_small_sphere_in_water_um2_per_um3": {"400 to 700 nm": 17, "700 to 1350 nm": 5.8}, "mean_interband_ε2_from_800_to_2500_nm": 27}, "structure": {"cell": {"a": 4.316, "c": 3.088}, "sites": [["Ti", "2e", 0, 0.5, 0.5], ["Mn", "1a", 0, 0, 0], ["Cu", "1c", 0.5, 0.5, 0]], "relaxed_in": "r²SCAN", "starting_structure": "a calculated one from the Alexandria database"}, "ground_state": {"method": "r²SCAN", "program": "dft", "energy_above_hull_meV_per_atom": 71, "magnetic_order": "ferrimagnetic"}, "notes_on_the_results": {"notes": ["The free electrons' plasma energy is 5.27 eV (5.1 across c and 5.6 along c). The mean ε₁ first rises through zero at 2.18 eV, but with an ε₂ of 14 that is too damped to count as a plasmon. The lowest zero that is sharp, or has little loss, is the plasmon at 14.93 eV.", "The mean ε₂ of the transitions between bands is already over 1 at 0.3 eV, the lowest energy that is looked at, so no onset is given. A clear window, in which it stays under 1 just above the plasmon, is looked for only where the plasmon lies under 5 eV.", "At 633 nm, depending on the polarisation, it reflects 53% across c and 55% along c, a contrast of 3 points by the unrounded values.", "The absorption of a small sphere of it in water has no strong, clear peak between 0.5 and 5 eV, but rises to 60 μm² per μm³ by 5 eV. The sphere's plasmon needs ε₁ near −3.5 and a small ε₂.", "From 2.10 eV to 2.34 eV, ε₁ is negative for one polarisation and positive for another. But to count as hyperbolic it has to be larger in size than ε₂ in both, and no such range is 0.05 eV wide. Within that stretch it comes nearest at 2.27 eV, where ε is 1.1 + 14i across c and −0.97 + 12i along c.", "The remaining notes are on the crystal's structure and ground state.", "Another structure of this formula, one from OQMD in space group P4/mmm too but with its atoms arranged differently, lies 56 meV per atom below the crystal."]}, "run_times": {"this_property": ["r²SCAN single point with independent-particle optics (4 atoms, 3,630 k-points, 1,815-point k-mesh for the optics, 65 bands, k·p interpolation between the k-points, spin-polarised): 3.4 min on 4 vCPUs (Intel Xeon)."]}}